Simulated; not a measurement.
{"material": "Gd₅Si₃ on 6H-SiC(000-1)", "family": "contacts to silicon carbide", "design": {"semiconductor": "6H-SiC", "face": "(000-1)", "contact": "Gd5Si3"}, "name": "Gd₅Si₃ on 6H-SiC(000-1)", "semiconductor": "6H-SiC", "semiconductor_face": "(000-1)", "contact": "Gd5Si3", "contact_structure": "relaxed from COD 1533596", "contact_space_group": "P6_3/mcm", "spin": "none, so any magnetic order is left out", "terminating_element": null, "segregated_element": null, "method": "Periodic cells of alternating semiconductor and contact, each with two interfaces and its own orientation of the contact, which takes the strain. The learned potential PET-MAD chose each cell's endings and arrangement. Our DFT code then relaxed all but the semiconductor's middle in r²SCAN (PAW, 480 eV). A barrier joins r²SCAN's Fermi level to the bulk's HSE06 band edges through the electrostatic potential in that middle, with spin–orbit coupling in the valence edge. It is the named face's, and the interface energy is the mean of that face's and the opposite one's. The interface energy is against the bulk semiconductor and the strained contact, whose strain energy is the learned potential's, at the chemical potentials given, which are in the middle of any range that is left free, and against the pure element for any added atoms. That with no reservoir has each cell at the potentials that favour it least, of those that the two crystals allow. A relaxation has settled once its forces are under 0.12 eV/Å and the next step promises under 0.03 eV, or once they are under 0.35 eV/Å and two steps have gained under 0.03 eV.", "check_against_measurements": {"summary": "This method failed its comparison with measurements on such contacts. Against 8 published barriers of cleanly laid or reacted contacts on bare 6H-SiC, it was 0.39 eV off (root mean square), and 0.18 eV too high on average. Seven more, on oxygen-covered 3C-SiC, were 0.71 eV too low. Over all 15, the difference between two contacts was 0.51 eV off, which is worse than the 0.41 eV of predicting none, and had the right sign in only 12 of 23 pairs that differ by 0.2 eV or more. Most compounds, and interface energies, are unchecked. The calculated gaps are 0.11 to 0.14 eV under the measured ones in Hara's thesis (Kyoto University). So these values are this method's, and aren't known to be a real contact's.", "properties": {}}, "known_limit": "Where our DFT code holds a lanthanide's 4f shell in the core, it uses pslibrary's PAW files with an added f projector. That projector was set by agreement with VASP, so a repeat in VASP isn't wholly independent.", "notes": ["with one cell, the barrier is that of the arrangement found, and another search could give a different one", "on this polar face the barrier is rough, as the potential's slope in the semiconductor's middle is followed in a straight line to the face", "the 4f electrons of Gd are held in the core, as for a trivalent atom", "every interface is clean and at 0 K; the search lets the outer 3 to 4 Å of each crystal mix, which for a reactive metal can take up most or all of the contact, as that may be only 11 Å thick", "the search is short and can miss the lowest arrangement, and the barriers have no image lowering or band bending", "the k-mesh is shifted to leave out the zone's centre, so states at a band's very edge aren't sampled; a negative barrier means that the Fermi level lies in the band, and its size is rough", "VASP supplied the band edges' small steps from the k-mesh to the true extrema, and the spin–orbit shift", "the learned potential was given Y in place of Gd", "the search could add or remove outer atoms, so the element that meets the contact needn't be the one that usually ends this face"], "electron_barrier_eV": 2.19, "hole_barrier_eV": 0.72, "hse06_band_gap_eV": 2.91, "interface_energy_J_per_m2": 1.48, "interface_energy_with_no_reservoir_J_per_m2": 1.53, "values_are": "means over the cells", "cells_without_a_result": 0, "barrier_standard_error_eV": 0.27, "barrier_standard_error_is": "from the 0.27 eV by which such a contact's cells usually scatter", "chemical_potentials_against_the_elements_eV": {"Si": -0.36, "C": -0.36, "Gd": -1.0}, "cells": [{"contact_face": "(0001)", "contact_strains_percent": [-4.6, -4.6], "area_angstrom2": 57.4, "formula": "C63Gd20Si76", "electron_barrier_eV": 2.19, "hole_barrier_eV": 0.72, "interface_energy_J_per_m2": 1.48, "rough_electron_barrier_at_the_opposite_face_eV": 0.82, "k_mesh": [4, 4, 1], "largest_force_eV_per_angstrom": 0.064, "relaxation_settled": true, "thickest_mixed_layer_angstrom": 0.1, "contact_atoms": 32, "contact_atoms_over_3.6_angstrom_from_the_semiconductors": 20, "structure_from_the_learned_potential": {"lattice_angstrom": [[6.153, 5.329, 0.0], [-7.692, 2.664, 0.0], [2.137, 2.823, 36.648]], "species": ["Gd", "Gd", "Gd", "Gd", "Gd", "Si", "Si", "Si", "Si", "Si", "Si", "Si", "Si", "Si", "Si", "C", "C", "C", "C", "C", "C", "C", "Si", "Si", "Si", "Si", "Si", "Si", "Si", "C", "C", "C", "C", "C", "C", "C", "Si", "Si", "Si", "Si", "Si", "Si", "Si", "C", "C", "C", "C", "C", "C", "C", "Si", "Si", "Si", "Si", "Si", "Si", "Si", "C", "C", "C", "C", "C", "C", "C", "Si", "Si", "Si", "Si", "Si", "Si", "Si", "C", "C", "C", "C", "C", "C", "C", "Si", "Si", "Si", "Si", "Si", "Si", "Si", "C", "C", "C", "C", "C", "C", "C", "Si", "Si", "Si", "Si", "Si", "Si", "Si", "C", "C", "C", "C", "C", "C", "C", "Si", "Si", "Si", "Si", "Si", "Si", "Si", "C", "C", "C", "C", "C", "C", "C", "Si", "Si", "Si", "Si", "Si", "Si", "Si", "C", "C", "C", "C", "C", "C", "C", "Gd", "Si", "Gd", "Gd", "Gd", "Si", "Si", "Si", "Gd", "Gd", "Gd", "Gd", "Si", "Gd", "Si", "Gd", "Si", "Gd", "Gd", "Gd", "Si", "Si", "Gd", "Gd", "Si"], "cartesian_positions_angstrom": [[3.05, 3.414, -14.223], [-1.509, 2.67, -14.003], [-6.49, 3.653, -12.718], [1.816, 6.382, -12.784], [-1.499, 5.812, -12.741], [0.692, 3.873, -12.668], [-3.717, 3.872, -12.644], [4.574, 5.381, -12.775], [-0.002, 7.099, -10.458], [1.487, 4.388, -10.413], [4.605, 4.519, -10.445], [-4.545, 4.423, -10.404], [-0.046, 1.834, -10.342], [-1.553, 4.378, -10.326], [-3.022, 1.809, -10.35], [-1.558, 6.215, -9.845], [-6.148, 3.571, -9.852], [1.554, 6.205, -9.857], [3.083, 3.558, -9.836], [-0.011, 3.56, -9.657], [-3.074, 3.541, -9.656], [-1.532, 0.906, -9.688], [3.08, 3.555, -7.903], [-1.543, 6.213, -7.905], [1.545, 6.219, -7.905], [-6.158, 3.56, -7.905], [-0.001, 3.555, -7.81], [-3.076, 3.551, -7.808], [-1.538, 0.893, -7.828], [0.002, 5.347, -7.266], [-4.63, 2.658, -7.266], [-1.529, 7.988, -7.271], [1.553, 2.659, -7.259], [-3.076, 5.344, -7.257], [3.066, 5.325, -7.263], [-1.538, 2.663, -7.205], [-4.622, 2.662, -5.355], [-3.075, 5.338, -5.352], [-1.537, 2.664, -5.326], [0.002, 5.338, -5.356], [0.006, -0.003, -5.358], [1.548, 2.661, -5.352], [3.072, 5.326, -5.354], [-6.154, 3.551, -4.725], [3.078, 3.554, -4.723], [-3.082, 3.556, -4.725], [-1.536, 6.218, -4.725], [-1.538, 0.881, -4.725], [0.007, 3.556, -4.725], [1.539, 6.218, -4.725], [-6.153, 3.553, -2.831], [3.077, 3.553, -2.831], [-3.077, 3.553, -2.831], [-1.538, 6.217, -2.831], [-1.538, 0.888, -2.831], [0.0, 3.553, -2.831], [1.538, 6.217, -2.831], [0.0, 1.776, -2.204], [1.538, 4.441, -2.204], [-4.615, 4.441, -2.204], [4.615, 4.441, -2.204], [-3.077, 1.776, -2.204], [-1.538, 4.441, -2.204], [0.0, 7.105, -2.204], [0.0, 1.776, -0.317], [1.538, 4.441, -0.317], [-4.615, 4.441, -0.317], [4.615, 4.441, -0.317], [-3.077, 1.776, -0.317], [-1.538, 4.441, -0.317], [0.0, 7.105, -0.317], [-4.615, 2.664, 0.307], [-3.077, 5.329, 0.307], [-1.538, 2.664, 0.307], [0.0, 5.329, 0.307], [0.0, 0.0, 0.307], [1.538, 2.664, 0.307], [3.077, 5.329, 0.307], [-4.615, 2.664, 2.2], [-3.077, 5.329, 2.2], [-1.538, 2.664, 2.2], [0.0, 5.329, 2.2], [0.0, 0.0, 2.2], [1.538, 2.664, 2.2], [3.077, 5.329, 2.2], [0.0, 1.776, 2.831], [1.538, 4.441, 2.831], [-4.615, 4.441, 2.831], [4.615, 4.441, 2.831], [-3.077, 1.776, 2.831], [-1.538, 4.441, 2.831], [0.0, 7.105, 2.831], [-0.003, 1.772, 4.725], [1.54, 4.438, 4.724], [-4.616, 4.441, 4.726], [4.615, 4.442, 4.724], [-3.075, 1.776, 4.727], [-1.54, 4.439, 4.721], [0.003, 7.101, 4.725], [-6.156, 3.548, 5.343], [3.081, 3.555, 5.351], [-3.077, 3.555, 5.349], [-1.539, 6.215, 5.344], [-1.541, 0.885, 5.358], [-0.003, 3.551, 5.34], [1.544, 6.211, 5.35], [-0.004, 3.546, 7.231], [-1.549, 6.213, 7.234], [-6.157, 3.543, 7.236], [1.552, 6.21, 7.248], [3.086, 3.558, 7.25], [-3.077, 3.553, 7.249], [-1.545, 0.882, 7.265], [1.541, 2.665, 7.817], [-4.617, 2.658, 7.838], [-0.001, 5.329, 7.836], [-1.542, 7.978, 7.856], [-1.537, 2.664, 7.856], [-3.075, 5.328, 7.881], [3.076, 5.321, 7.908], [1.53, 2.658, 9.699], [-0.026, 5.346, 9.716], [-4.658, 2.674, 9.745], [-1.542, 7.937, 9.771], [-1.553, 2.689, 9.778], [-3.054, 5.287, 9.808], [3.1, 5.377, 9.855], [-6.169, 3.568, 10.332], [0.02, 3.548, 10.37], [3.07, 3.545, 10.403], [-3.107, 3.53, 10.388], [-1.512, 0.913, 10.415], [1.536, 6.254, 10.428], [-1.528, 6.178, 10.469], [0.05, 1.593, 12.093], [2.862, 2.974, 12.221], [0.794, 4.872, 12.273], [-3.615, 2.532, 12.508], [-2.16, 6.031, 12.935], [3.175, 4.98, 13.864], [-1.006, 3.519, 14.184], [-6.312, 2.454, 14.082], [2.074, 2.453, 14.752], [-0.989, 0.728, 15.6], [0.773, 5.683, 15.678], [-2.215, 3.917, 16.861], [0.574, 2.96, 17.296], [3.278, 3.834, 17.802], [-3.402, 1.378, 17.634], [-5.551, 3.231, 17.739], [-1.601, 6.65, 17.62], [-0.905, 1.173, 19.097], [0.476, 5.287, 19.146], [-2.513, 5.85, 20.766], [3.039, 5.043, 20.738], [-6.426, 2.399, 20.754], [-3.614, 2.587, 20.727], [1.82, 2.506, 20.962], [-0.925, 3.507, 21.036]]}, "structure_relaxed_in_r2scan": {"lattice_angstrom": [[6.153, 5.329, 0.0], [-7.692, 2.664, 0.0], [2.164, 2.876, 36.911]], "species": ["Gd", "Gd", "Gd", "Gd", "Gd", "Si", "Si", "Si", "Si", "Si", "Si", "Si", "Si", "Si", "Si", "C", "C", "C", "C", "C", "C", "C", "Si", "Si", "Si", "Si", "Si", "Si", "Si", "C", "C", "C", "C", "C", "C", "C", "Si", "Si", "Si", "Si", "Si", "Si", "Si", "C", "C", "C", "C", "C", "C", "C", "Si", "Si", "Si", "Si", "Si", "Si", "Si", "C", "C", "C", "C", "C", "C", "C", "Si", "Si", "Si", "Si", "Si", "Si", "Si", "C", "C", "C", "C", "C", "C", "C", "Si", "Si", "Si", "Si", "Si", "Si", "Si", "C", "C", "C", "C", "C", "C", "C", "Si", "Si", "Si", "Si", "Si", "Si", "Si", "C", "C", "C", "C", "C", "C", "C", "Si", "Si", "Si", "Si", "Si", "Si", "Si", "C", "C", "C", "C", "C", "C", "C", "Si", "Si", "Si", "Si", "Si", "Si", "Si", "C", "C", "C", "C", "C", "C", "C", "Gd", "Si", "Gd", "Gd", "Gd", "Si", "Si", "Si", "Gd", "Gd", "Gd", "Gd", "Si", "Gd", "Si", "Gd", "Si", "Gd", "Gd", "Gd", "Si", "Si", "Gd", "Gd", "Si"], "cartesian_positions_angstrom": [[3.018, 3.218, -14.305], [-1.485, 2.667, -14.152], [-6.476, 3.595, -12.73], [1.804, 6.326, -12.826], [-1.487, 5.752, -12.777], [0.724, 3.764, -12.618], [-3.624, 3.779, -12.534], [4.526, 5.288, -12.857], [-0.004, 7.093, -10.458], [1.486, 4.388, -10.395], [4.604, 4.539, -10.472], [-4.536, 4.438, -10.385], [-0.035, 1.85, -10.371], [-1.549, 4.388, -10.341], [-3.041, 1.839, -10.383], [-1.565, 6.228, -9.824], [-6.143, 3.575, -9.846], [1.553, 6.209, -9.844], [3.089, 3.571, -9.829], [-0.019, 3.564, -9.655], [-3.066, 3.549, -9.644], [-1.54, 0.934, -9.733], [3.085, 3.562, -7.899], [-1.545, 6.222, -7.902], [1.544, 6.222, -7.901], [-6.153, 3.563, -7.905], [-0.005, 3.556, -7.812], [-3.071, 3.555, -7.802], [-1.54, 0.907, -7.856], [0.0, 5.349, -7.26], [-4.627, 2.662, -7.257], [-1.534, 8.0, -7.276], [1.553, 2.666, -7.257], [-3.076, 5.347, -7.246], [3.073, 5.333, -7.264], [-1.537, 2.666, -7.201], [-4.623, 2.662, -5.352], [-3.076, 5.341, -5.349], [-1.538, 2.664, -5.327], [0.0, 5.341, -5.354], [0.004, 0.002, -5.362], [1.547, 2.663, -5.353], [3.073, 5.329, -5.357], [-6.155, 3.554, -4.726], [3.077, 3.557, -4.723], [-3.082, 3.557, -4.725], [-1.537, 6.222, -4.726], [-1.538, 0.883, -4.724], [0.006, 3.558, -4.726], [1.54, 6.219, -4.725], [-6.153, 3.553, -2.831], [3.077, 3.553, -2.831], [-3.077, 3.553, -2.831], [-1.538, 6.217, -2.831], [-1.538, 0.888, -2.831], [0.0, 3.553, -2.831], [1.538, 6.217, -2.831], [0.0, 1.776, -2.204], [1.538, 4.441, -2.204], [-4.615, 4.441, -2.204], [4.615, 4.441, -2.204], [-3.077, 1.776, -2.204], [-1.538, 4.441, -2.204], [0.0, 7.105, -2.204], [0.0, 1.776, -0.317], [1.538, 4.441, -0.317], [-4.615, 4.441, -0.317], [4.615, 4.441, -0.317], [-3.077, 1.776, -0.317], [-1.538, 4.441, -0.317], [0.0, 7.105, -0.317], [-4.615, 2.664, 0.307], [-3.077, 5.329, 0.307], [-1.538, 2.664, 0.307], [0.0, 5.329, 0.307], [0.0, 0.0, 0.307], [1.538, 2.664, 0.307], [3.077, 5.329, 0.307], [-4.615, 2.664, 2.2], [-3.077, 5.329, 2.2], [-1.538, 2.664, 2.2], [0.0, 5.329, 2.2], [0.0, 0.0, 2.2], [1.538, 2.664, 2.2], [3.077, 5.329, 2.2], [0.0, 1.776, 2.831], [1.538, 4.441, 2.831], [-4.615, 4.441, 2.831], [4.615, 4.441, 2.831], [-3.077, 1.776, 2.831], [-1.538, 4.441, 2.831], [0.0, 7.105, 2.831], [-0.004, 1.776, 4.724], [1.54, 4.443, 4.722], [-4.615, 4.444, 4.724], [4.615, 4.445, 4.723], [-3.076, 1.779, 4.726], [-1.54, 4.443, 4.72], [0.002, 7.106, 4.723], [-6.156, 3.553, 5.337], [3.08, 3.559, 5.344], [-3.077, 3.558, 5.342], [-1.539, 6.218, 5.339], [-1.542, 0.889, 5.353], [-0.002, 3.556, 5.336], [1.542, 6.217, 5.345], [-0.004, 3.555, 7.225], [-1.547, 6.224, 7.229], [-6.156, 3.552, 7.228], [1.55, 6.219, 7.241], [3.082, 3.566, 7.24], [-3.075, 3.562, 7.239], [-1.547, 0.891, 7.258], [1.541, 2.671, 7.817], [-4.615, 2.668, 7.832], [0.001, 5.337, 7.835], [-1.542, 7.992, 7.852], [-1.536, 2.674, 7.848], [-3.077, 5.341, 7.865], [3.072, 5.326, 7.898], [1.523, 2.664, 9.696], [-0.035, 5.36, 9.71], [-4.655, 2.694, 9.724], [-1.546, 7.948, 9.758], [-1.559, 2.696, 9.762], [-3.058, 5.311, 9.782], [3.082, 5.374, 9.841], [-6.166, 3.572, 10.334], [0.013, 3.554, 10.368], [3.061, 3.542, 10.41], [-3.096, 3.561, 10.373], [-1.539, 0.919, 10.404], [1.532, 6.272, 10.429], [-1.532, 6.198, 10.44], [0.007, 1.562, 12.107], [2.801, 2.886, 12.192], [0.774, 4.882, 12.282], [-3.646, 2.485, 12.446], [-2.188, 5.95, 12.859], [3.219, 4.934, 13.841], [-0.98, 3.48, 14.282], [-6.309, 2.409, 14.095], [2.089, 2.437, 14.789], [-0.995, 0.67, 15.656], [0.812, 5.702, 15.744], [-2.243, 3.922, 16.882], [0.533, 2.956, 17.305], [3.267, 3.843, 17.932], [-3.398, 1.357, 17.763], [-5.574, 3.211, 17.858], [-1.603, 6.646, 17.744], [-0.859, 1.246, 19.24], [0.461, 5.176, 19.265], [-2.467, 5.789, 20.81], [3.079, 5.031, 20.826], [-6.415, 2.358, 20.838], [-3.582, 2.57, 20.804], [1.846, 2.487, 21.216], [-0.874, 3.448, 21.309]]}}], "run_times": ["structure search with the learned potential PET-MAD (159 atoms): 802 s on 16 vCPUs (AMD EPYC).", "r²SCAN relaxation in our DFT code (159 atoms): 281 s on 16 vCPUs (Intel Xeon).", "r²SCAN single point in our DFT code (159 atoms): 496 s on 16 vCPUs (Intel Xeon)."]}